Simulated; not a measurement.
{"formula": "Rb3Pa3UN8", "space_group": "R-3m", "property": "band gap", "method": {"name": "HSE06, without phonons or spin–orbit coupling, but for the values that name the coupling", "program": "dft", "known_error": "In our three tests on gaps that end in an empty f level, HSE06 without spin–orbit coupling lay 0 to 1.1 eV above the measured optical gap."}, "notes": ["The change that spin–orbit coupling makes to the gap is from HSE06 made self-consistent with it.", "Coordinates of k are in the reciprocal axes of the conventional cell.", "The remaining notes are on the crystal's structure and ground state.", "Few compounds of Pa have been made, so a missing competing phase is likelier than usual.", "In our tests against measurement, r²SCAN bound U₂N₃ too strongly, by 0.12 to 0.15 eV per atom, though it had UN's formation energy right."], "structure": {"cell": {"a": 7.136, "c": 20.283}, "sites": [["Rb", "9d", 0.5, 0, 0.5], ["Pa", "9e", 0.5, 0, 0], ["U", "3a", 0, 0, 0], ["N", "6c", 0, 0, 0.2836], ["N", "18h", 0.16, 0.84, 0.048]], "relaxed_in": "r²SCAN", "starting_structure": "a calculated one from the Alexandria database"}, "values": {"band_gap_eV": 3.07, "gap_type": "indirect", "valence_top_at": "Γ", "conduction_bottom_at": "zone-boundary point k = (0, 0, 1.5)", "least_direct_gap_eV": 3.12, "least_direct_gap_at": "zone-boundary point k = (0, 0, 1.5)", "band_gap_with_spin_orbit_eV": 2.57, "least_direct_gap_with_spin_orbit_eV": 2.63}, "ground_state": {"method": "r²SCAN", "program": "dft", "energy_above_hull_meV_per_atom": 27, "band_gap_eV": 1.81, "band_gap_with_spin_orbit_eV": 1.32, "magnetic_order": "none"}, "run_times": {"this_property": ["HSE06 single point with band energies, 2 runs (15 atoms): 40 s (16 k-points, bands at 1 k-point) and 96 s (50 k-points, bands at 2 k-points) on 16 vCPUs.", "HSE06+SOC single point with band energies (15 atoms, 16 k-points, bands at 1 k-point): 3.1 min on 16 vCPUs (Intel Xeon).", "Together these used 86 vCPU-minutes."]}}